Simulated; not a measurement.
{"formula": "CsAu2PSe4", "space_group": "I222", "property": "refractive index and optical absorption", "method": {"name": "r²SCAN+rVV10 by independent particles, moved to HSE06's gap, without excitons, local fields, phonons or spin–orbit coupling", "program": "dft", "known_error": "In our tests on 54 crystals with direct gaps over 1.2 eV, it missed the refractive index measured below the gap by 3% on average, while Abbe numbers were about a quarter too high, and absorption near the edge was often only half the measured."}, "notes": ["Local fields, which are strong in a molecule or a molecular ion, would lower the index most along its bonds, and can halve the birefringence. If p, d or f levels of Au form a band edge, spin–orbit coupling mixes them, which can brighten a weak or forbidden transition, though not one that parity forbids, and can shrink the spread between polarisations.", "The onsets share the error of HSE06's gap. In our tests on 150 semiconductors to which it gave 1 to 4 eV, HSE06 missed the measured gap by 0.3 eV on average, and was up to about 1 eV too narrow in ionic ones.", "Coordinates of k are in the reciprocal axes of the conventional cell.", "The remaining notes are on the crystal's structure and ground state.", "The gap in r²SCAN+rVV10 is typically 20 to 30% too narrow, by our tests."], "caution": "Some of these results are doubtful; see the notes after them.", "structure": {"cell": {"a": 6.383, "b": 8.347, "c": 8.972}, "sites": [["Cs", "2a", 0, 0, 0], ["Au", "4j", 0, 0.5, 0.1663], ["P", "2c", 0, 0, 0.5], ["Se", "8k", 0.1875, 0.165, 0.3557]], "relaxed_in": "r²SCAN+rVV10", "starting_structure": "a calculated one from the Alexandria database"}, "values": {"refractive_index_at_long_wavelengths": 2.47, "electronic_permittivity": 6.09, "refractive_index_at_589_nm": 2.7, "refractive_index_at_589_nm_by_polarisation": {"along a": 2.82, "along b": 2.71, "along c": 2.57}, "birefringence_at_long_wavelengths": 0.229, "birefringence_at_589_nm": 0.249, "abbe_number": null, "onset_of_direct_absorption_at_1_per_μm_eV": 2.45, "onset_above_band_gap_eV": 0.45, "onset_of_direct_absorption_at_10_per_μm_eV": 3.06, "direct_absorption_at_589_nm_per_μm": 0.33, "efficiency_of_an_ideal_solar_cell_0.5_μm_thick_by_direct_absorption_percent": 13.8}, "ground_state": {"method": "r²SCAN+rVV10", "program": "dft", "energy_above_hull_meV_per_atom": 48, "magnetic_order": "none"}, "notes_on_the_results": {"notes": ["Every transition is moved up by 0.56 eV, which makes the least direct gap 2.04 eV, as in HSE06. The band gap in HSE06 is 2.00 eV, and without phonons nothing is absorbed between the two.", "The transition across r²SCAN+rVV10's least direct gap, at a point near k = (0.08, 0, 1), is weak: its Kane energy 2|p|²/m is 0.08 eV, as a mean over polarisations (0.00 along a, 0.20 along b and 0.04 along c). The first transition at that point whose mean Kane energy is 1 eV or more lies 1.24 eV higher.", "Direct absorption that is under 1 per μm, but can still matter in a thick piece, begins at the least direct gap of 2.04 eV.", "Some polarisation reaches 1 per μm at 2.14 eV, and at 2.73 eV all of them do, a spread of 0.59 eV. By axis, it is first reached at 2.73 eV along a, 2.14 eV along b and 2.47 eV along c.", "Up to 9 eV, the mean ε₂, smoothed by 0.1 eV, has peaks of 8.5 at 5.0 eV and 6.5 at 7.5 eV.", "Light of 589 nm lies above the direct gap, so the index there is the real part of a complex one, which we haven't tested and which can change fast with the wavelength. The mean index rises by 0.2485 from 656 to 486 nm, for an Abbe number of 6.9, which doesn't count, since the crystal absorbs at or near those wavelengths.", "Sunlight (AM1.5G) offers 14.5 mA/cm² above the band gap of 2.00 eV, of which a film 500 nm thick on a mirror, with no reflection at its front, absorbs 8.9. With only the radiative loss of a perfect absorber with that gap, a film's efficiency would be 13.8%.", "Spin–orbit coupling, which is left out, narrows the least direct gap by 0.07 eV, and may move the onsets by as much."]}, "run_times": {"this_property": ["HSE06 single point with band energies (8 atoms, 75 k-points, bands at 6 k-points): 87 s on 16 vCPUs (Intel Xeon).", "r²SCAN+rVV10 single point with independent-particle optics (8 atoms, 96 k-points, 48-point k-mesh for the optics, 101 bands, k·p interpolation between the k-points): 98 s on 4 vCPUs (Intel Xeon).", "r²SCAN+rVV10 single point with independent-particle optics (8 atoms, 96 k-points, 1 k-point for the optics, 14 empty bands): 70 s on 4 vCPUs (Intel Xeon).", "Together these used 34 vCPU-minutes."]}}